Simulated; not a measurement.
{"material": "LaRuGe", "space_group": "P4/nmm (129)", "method": "Plane-wave PAW DFT in our DFT code, on a perfect, fully ordered crystal, which may really be disordered, or stable only at another pressure or temperature. The main method, r²SCAN, relaxed it at 0 K within its space group, and searched its primitive cell for a lower electronic or magnetic state. Its Fermi surface is in r²SCAN, PBEsol, LAK (the meta-GGA of Lebeda, Aschebrock and Kümmel), HSE06 and r²SCAN with spin–orbit coupling, all from that structure and any moments, with no further search. Spin–orbit coupling is left out unless it's named. The interpolated bands were cut into sheets at a row of energies, for a thermal mean at 295 K, and Chambers's formula was summed over the electrons' semiclassical orbits on them, without magnetic breakdown. Except in any section on phonons, the scattering isn't calculated. Every state is assumed to have either the same mean free path λ or the same relaxation time, whose size then cancels from the weak-field Hall coefficient.", "definitions": "The Hall tensor R is that of E = (R B) × J, and is negative for electrons. Its mean is a third of its trace. The Hall density is 1/|eR|, from that mean, and counts the carriers only for a single round pocket. ρλ is the resistivity times an equal path, and its mean is that of the mean conductivity. The Hall mobility is the size of the mean R over the mean resistivity, so in an anisotropic metal it mixes directions. It's left out where the anisotropy is extreme, or puts it above the mobility for every choice of axes. The ballistic conductance is per area of the named plane. x lies along a, y in the plane of a and b, and z at right angles to both.", "tests": "Our tests, as shares of a Hall tensor's largest component (or of 0.5e-10 m³/C, if that is more), for assumed scattering: in the main method, finer meshes and sheets moved about 4,000 metals' tensors at 0 K by a median 0.3%, about one in 100 by over 10%, and the worst by 56%. Our own sum over the triangles stands in for the orbits where the usual sheets failed, where ρλ differs over tenfold between directions, or where the tensors at 0 and 295 K lie very far apart. In PBEsol, VASP with BoltzTraP2 repeated 131 cells of up to 8 atoms within a median 2.5% for equal paths and 5% for equal times, though a tenth were over about 20% off, and the worst 73%. The finer settings moved the mean transverse magnetoresistance at 100 T nm by a median 0.3% of itself and up to 20%, where it's over 0.001%. HSE06's k-mesh is twice as coarse as the others', and neither it nor the phonons' meshes were tested.", "lab_check": "Our Hall coefficients missed their lab check, which was fixed beforehand for equal paths. In 15 nonmagnetic compounds at room temperature, two of them silicides and none an aluminide, the main method's differed from the measured ones by a median 59%, with one sign wrong, and 5 of 14 elements' signs were wrong too. For equal times the compounds' differed by 57%, with no sign wrong. With the phonons' own scattering they differed by 39%, with no sign wrong, in the 14 that gave a value. Most of the measurements are of films or were read off figures, and three doubtful ones were left out. Other studies of three of our worst misses, which we looked for only afterwards, differ from those used by up to tenfold and lie nearer to ours, so these figures may overstate our errors up to twofold.", "doubts": ["Some of these results are doubtful; see the notes after them."], "with_the_phonons'_scattering": "Its phonons weren't calculated, so its stability is unchecked too.", "Hall_coefficient_at_295_K_for_assumed_scattering_1e-10_m3_C": {"r²SCAN": {"equal_mean_free_paths": {"field along a": 0.714, "field along c": 3.68, "mean": 1.7}, "equal_relaxation_times": {"field along a": -0.736, "field along c": 3.79, "mean": 0.771}}, "PBEsol": {"equal_mean_free_paths": {"field along a": 0.857, "field along c": 3.96, "mean": 1.89}, "equal_relaxation_times": {"field along a": -0.564, "field along c": 3.88, "mean": 0.917}}, "LAK": {"equal_mean_free_paths": {"field along a": 0.889, "field along c": 3.53, "mean": 1.77}, "equal_relaxation_times": {"field along a": -0.608, "field along c": 3.62, "mean": 0.801}}, "HSE06": {"equal_mean_free_paths": {"field along a": 1.63, "field along c": 3.6, "mean": 2.29}, "equal_relaxation_times": {"field along a": -0.147, "field along c": 3.55, "mean": 1.08}}, "r²SCAN with spin–orbit coupling": {"equal_mean_free_paths": {"field along a": 0.669, "field along c": 3.69, "mean": 1.68}, "equal_relaxation_times": {"field along a": -1.51, "field along c": 3.38, "mean": 0.122}}}, "its_mean_for_equal_paths": {"sign": "All 5 methods with a value have it positive, though they share that assumption.", "range_across_methods_1e-10_m3_C": 0.61, "as_percent_of_their_mean_size": 33.0}, "from_that_mean": {"r²SCAN": {"sign": "as of holes", "Hall_density_1e22_per_cm3": 3.66, "Hall_density_per_atom": 0.813, "Hall_mobility_for_each_nm_of_path_cm2_V_s": 1.06}, "PBEsol": {"sign": "as of holes", "Hall_density_1e22_per_cm3": 3.3, "Hall_density_per_atom": 0.733, "Hall_mobility_for_each_nm_of_path_cm2_V_s": 1.19}, "LAK": {"sign": "as of holes", "Hall_density_1e22_per_cm3": 3.53, "Hall_density_per_atom": 0.783, "Hall_mobility_for_each_nm_of_path_cm2_V_s": 1.09}, "HSE06": {"sign": "as of holes", "Hall_density_1e22_per_cm3": 2.73, "Hall_density_per_atom": 0.605, "Hall_mobility_for_each_nm_of_path_cm2_V_s": 1.39}, "r²SCAN with spin–orbit coupling": {"sign": "as of holes", "Hall_density_1e22_per_cm3": 3.72, "Hall_density_per_atom": 0.826, "Hall_mobility_for_each_nm_of_path_cm2_V_s": 1.02}}, "by_band_in_r²SCAN_for_equal_paths": {"about": "The bands near the Fermi level, upwards in energy, but for those with next to no part. Two that a screw axis sticks together on a face of the zone count as one.", "bands": [{"percent_of_the_conductivity": 100.0, "part_of_the_mean_Hall_coefficient_1e-10_m3_C": 1.7}]}, "magnetoresistance": {"about": "The rise of the resistivity in a field, in % and to no finer than 0.001, for equal paths. It depends only on the field times the path. A mean is over fields and currents along x, y and z. These values have no lab check.", "transverse_mean": {"r²SCAN": {"100 T nm": 0.88, "1000 T nm": 27.0}, "PBEsol": {"100 T nm": 0.89, "1000 T nm": 28.0}, "LAK": {"100 T nm": 0.93, "1000 T nm": 27.0}, "HSE06": {"100 T nm": 1.0, "1000 T nm": 27.0}, "r²SCAN with spin–orbit coupling": {"100 T nm": 1.0, "1000 T nm": 33.0}}, "longitudinal_mean": {"r²SCAN": {"100 T nm": 0.71, "1000 T nm": 15.0}, "PBEsol": {"100 T nm": 0.7, "1000 T nm": 15.0}, "LAK": {"100 T nm": 0.74, "1000 T nm": 15.0}, "HSE06": {"100 T nm": 0.82, "1000 T nm": 15.0}, "r²SCAN with spin–orbit coupling": {"100 T nm": 0.6, "1000 T nm": 13.0}}, "in_r²SCAN_at_100_T_nm": {"field along x": {"current along x": 0.73, "current along y": 0.99, "current along z": 0.71}, "field along y": {"current along x": 0.99, "current along y": 0.73, "current along z": 0.71}, "field along z": {"current along x": 0.94, "current along y": 0.94, "current along z": 0.66}}}, "Fermi_surface": {"r²SCAN": {"rho_lambda_1e-16_ohm_m2": {"along a": 17.7, "along c": 13.5, "mean": 16.0}, "mean_speed_1e5_m_s": 3.39, "ballistic_conductance_1e15_S_m2": {"(001)": 0.495, "(100)": 0.424, "(110)": 0.434, "(101)": 0.474, "(111)": 0.456}}, "PBEsol": {"rho_lambda_1e-16_ohm_m2": {"along a": 17.8, "along c": 13.2, "mean": 15.9}, "mean_speed_1e5_m_s": 3.36, "ballistic_conductance_1e15_S_m2": {"(001)": 0.503, "(100)": 0.424, "(110)": 0.432, "(101)": 0.477, "(111)": 0.455}}, "LAK": {"rho_lambda_1e-16_ohm_m2": {"along a": 17.9, "along c": 13.6, "mean": 16.2}, "mean_speed_1e5_m_s": 3.38, "ballistic_conductance_1e15_S_m2": {"(001)": 0.49, "(100)": 0.418, "(110)": 0.429, "(101)": 0.469, "(111)": 0.452}}, "HSE06": {"rho_lambda_1e-16_ohm_m2": {"along a": 18.4, "along c": 13.6, "mean": 16.5}, "mean_speed_1e5_m_s": 4.0, "ballistic_conductance_1e15_S_m2": {"(001)": 0.49, "(100)": 0.403, "(110)": 0.42, "(101)": 0.46, "(111)": 0.444}}, "r²SCAN with spin–orbit coupling": {"rho_lambda_1e-16_ohm_m2": {"along a": 18.5, "along c": 13.6, "mean": 16.5}, "mean_speed_1e5_m_s": 3.3, "ballistic_conductance_1e15_S_m2": {"(001)": 0.486, "(100)": 0.404, "(110)": 0.417, "(101)": 0.459, "(111)": 0.442}}}, "at_0_K": {"Hall_coefficient_1e-10_m3_C": {"r²SCAN": {"equal_mean_free_paths": {"field along a": 1.03, "field along c": 4.65, "mean": 2.24}, "equal_relaxation_times": {"field along a": -0.488, "field along c": 4.33, "mean": 1.12}}}, "largest_change_of_a_component_with_finer_meshes_and_sheets_in_r²SCAN": {"equal_mean_free_paths": {"1e-10_m3_C": 0.007, "percent_of_the_largest_component": 0.1}, "equal_relaxation_times": {"1e-10_m3_C": 0.01, "percent_of_the_largest_component": 0.2}}}, "copper_calculated_likewise": {"Hall_coefficient_at_295_K_1e-10_m3_C": {"with_the_phonons'_scattering": {"r²SCAN": -0.399, "PBEsol": -0.389, "RPBE": -0.477}, "equal_mean_free_paths": {"r²SCAN": -0.357, "PBEsol": -0.358, "LAK": -0.35, "HSE06": -0.375}, "equal_relaxation_times": {"r²SCAN": -0.452, "PBEsol": -0.453, "LAK": -0.444, "HSE06": -0.472}}, "transverse_magnetoresistance_at_100_T_nm_percent": {"r²SCAN": 0.027, "PBEsol": 0.027, "LAK": 0.027, "HSE06": 0.028}}, "structure_in_r²SCAN": {"conventional_cell": {"lengths_A": [4.3394, 4.3394, 7.0755], "angles_deg": [90.0, 90.0, 90.0]}, "primitive_vectors_A": [[4.3394, 0.0, 0.0], [0.0, 4.3394, 0.0], [0.0, 0.0, 7.0755]], "fractional_sites": [["La", 0.5, 0.0, 0.3073], ["La", 0.0, 0.5, 0.6927], ["Ru", 0.0, 0.0, 0.0], ["Ru", 0.5, 0.5, 0.0], ["Ge", 0.5, 0.0, 0.8193], ["Ge", 0.0, 0.5, 0.1807]]}, "notes_on_the_results": {"doubts": ["In HSE06 the program warned of a possible lower state, with a gap or unpaired spins, though true metals can get that warning too. None was searched for.", "For a field along at least one axis, the Hall coefficient's sign depends on the scattering."]}, "run_times": ["r²SCAN relaxation of the crystal, with a search for lower electronic states, in our DFT code (6 atoms): 76 s on 32 vCPUs (AMD EPYC).", "r²SCAN Fermi sheets at 295 K, with their orbits in a magnetic field, in our DFT code (6 atoms): 94 s on 16 vCPUs (AMD EPYC).", "r²SCAN Fermi sheets at 0 K, with their orbits in a magnetic field, in our DFT code, 2 runs (6 atoms): 15 to 38 s each on 16 vCPUs (Intel Xeon).", "PBEsol Fermi sheets at 295 K, with their orbits in a magnetic field, in our DFT code (6 atoms): 87 s on 16 vCPUs (Intel Xeon).", "LAK Fermi sheets at 295 K, with their orbits in a magnetic field, in our DFT code (6 atoms): 54 s on 16 vCPUs (Intel Xeon).", "HSE06 Fermi sheets at 295 K, with their orbits in a magnetic field, in our DFT code (6 atoms): 117 s on 16 vCPUs (Intel Xeon).", "r²SCAN with spin–orbit coupling Fermi sheets at 295 K, with their orbits in a magnetic field, in our DFT code (6 atoms): 96 s on 16 vCPUs (Intel Xeon)."]}